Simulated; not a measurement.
{"formula": "SrScGe", "space_group": "P4/nmm", "property": "orbital make-up of the electronic states", "method": {"name": "r²SCAN, with Löwdin's projections of the states", "program": "our DFT code", "known_error": "In our tests on 61 crystals, our DFT code and VASP agreed within 0.05 eV on a centre and 1 point on a share nine times in ten, but another choice of orbitals often changes a share by 10 to 60% of itself, and typically moves a centre by 0.1 eV, or by 0.3 for an early metal's d and 0.7 for a metal's p."}, "notes": ["Our DFT code projects the states on free atoms' orbitals, made orthogonal by Löwdin's method, and our own script averages over energy, so counts and shares are approximate.", "A shell's centre is the mean energy of the middle 80% of its filled states, over all its element's atoms, and its marks are the means around their 10% and 90% points. Its count includes its share of the bonds, so a formally empty shell has one too.", "Energies are from the Fermi level, and states are counted down to −17 eV. A shell may have gaps between its marks, so its centre is a mean and needn't be a level. Weight in a distant band can pull a mark far out, and the centre too.", "Densities of states are of both spins, and are converged to about 5%, except beside narrow peaks and in dips. Those at the Fermi level are averaged over about 0.1 eV, so beside a steep edge they take in its tail.", "The rest of the states lies in shells that aren't named, such as most elements' outer s, or in no orbital, as between the atoms. Most metals' empty p shells aren't projected on, so their neighbours' counts and shares take in part of that weight.", "The empty d shell of Sr is projected on for the shares, and not for the counts.", "The d shells of Sr and Sc are wide enough to take in part of the neighbours' states, so their weight in the filled states and at the Fermi level can be too high.", "The remaining notes are on the crystal's structure and ground state.", "r²SCAN can give a metal moments that are too large, or that the real one lacks, and can choose the wrong order."], "caution": "The crystal's structure or ground state is in some doubt; see the notes after the results.", "structure": {"origin_choice": 2, "cell": {"a": 4.543, "c": 7.994}, "sites": [["Sr", "2c", 0.25, 0.25, 0.3512], ["Sc", "2a", 0.75, 0.25, 0], ["Ge", "2c", 0.25, 0.25, 0.7811]], "relaxed_in": "r²SCAN", "starting_structure": "a calculated one from the Alexandria database"}, "values": {"filled_shells": {"Sc 3d": {"electrons_per_atom": 1.8, "centre_eV": -1.54, "lower_mark_eV": -4.7, "upper_mark_eV": -0.4}, "Ge 4s": {"electrons_per_atom": 1.6, "centre_eV": -8.3, "lower_mark_eV": -8.7, "upper_mark_eV": -7.1}, "Ge 4p": {"electrons_per_atom": 3.9, "centre_eV": -2.03, "lower_mark_eV": -3.3, "upper_mark_eV": -1.2}}, "states_at_the_fermi_level_per_eV_per_atom": 0.12, "mean_states_per_eV_per_atom_in_ranges_from_the_fermi_level": {"−1.5 to 0 eV": 0.44, "−0.3 to 0 eV": 0.17, "0 to 0.3 eV": 0.48, "0 to 1.5 eV": 0.94}, "shares_at_the_fermi_level_percent": {"Sc 3d": 57, "Sr 4d": 28, "Ge 4p": 8, "the rest": 8}, "states_at_the_fermi_level_per_eV_per_atom_of_its_element": {"Sr 4d": 0.1, "Sc 3d": 0.21, "Ge 4s": 0.001, "Ge 4p": 0.029}}, "ground_state": {"method": "r²SCAN", "program": "our DFT code", "energy_above_hull_meV_per_atom": 36, "magnetic_order": "ferromagnetic", "kind_of_order_is_decided_in_this_method": false}, "notes_on_the_results": {"notes": ["Within 1.5 eV of the Fermi level the density of states, per eV and atom and averaged over about 0.1 eV, is highest (1.43) at +0.60 eV. Within 1.5 eV of the Fermi level it is lowest (0.096) at −0.05 eV.", "The remaining notes are on the crystal's structure and ground state.", "The magnetic order is undecided, since the lowest states are too close to rank with confidence."]}, "run_times": {"this_property": ["Our DFT code, r²SCAN single point with density of states, 2 runs (6 atoms, 320 k-points, 2,025-point k-mesh for the density of states, spin-polarised): 20 to 23 s each on 16 vCPUs (AMD EPYC).", "Of these, the runs added for the analysis of the shells (methods run: r²SCAN) used 6.1 vCPU-minutes.", "Of these, the runs added for the analysis of the Fermi level (methods run: r²SCAN) used 5.3 vCPU-minutes.", "A calculation may also rest on runs that weren't added for it."]}}